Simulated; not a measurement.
{"formula": "SrAuBi2", "space_group": "Cmcm", "property": "plasma frequency and Fermi velocity", "method": {"name": "r²SCAN+rVV10", "program": "The DFT code and BoltzTraP2 26.3.1", "known_error": "In our tests on 28 metals, its plasma frequencies missed the measured ones by 13% in the median and were mostly too high, most of all in the magnets Fe and FeSn, at 1.7 and 2.6 times the measured."}, "notes": ["BoltzTraP2 interpolated the bands from 561 irreducible k-points. The sums over the Fermi surface are at 300 K, without spin–orbit coupling. The plasma frequency is Drude's, unscreened. All electrons are taken to have one mean free path λ, which isn't calculated. Correlations that make electrons heavier are left out."], "values": {"plasma_frequency_eV": 2.7, "rms_fermi_velocity_1e5_m_per_s": 5.23, "resistivity_times_mean_free_path_1e-16_ohm_m2": 38.8, "lowest_plasma_frequency_eV": 1.68, "highest_plasma_frequency_eV": 3.16, "resistivity_times_mean_free_path_along_best_axis_1e-16_ohm_m2": 30.0, "resistivity_times_mean_free_path_along_worst_axis_1e-16_ohm_m2": 87.0}, "structure": {"cell": {"a": 4.674, "b": 18.858, "c": 10.957}, "sites": [["Sr", "4a", 0, 0, 0], ["Sr", "4c", 0, 0.1851, 0.25], ["Au", "8f", 0, 0.3606, 0.5435], ["Bi", "4c", 0, 0.384, 0.25], ["Bi", "4c", 0, 0.5483, 0.25], ["Bi", "8f", 0, 0.1984, 0.5813]], "relaxed_in": "r²SCAN+rVV10", "starting_structure": "a calculated one from the Alexandria database"}, "ground_state": {"method": "r²SCAN+rVV10", "program": "dft", "energy_above_hull_meV_per_atom": 92, "magnetic_order": "none"}, "notes_on_the_results": {"notes": ["The plasma frequency is 3.16 eV along a, 3.03 along c and 1.68 along b, with a root mean square of 2.70. On their own k-mesh, these sums have 0.31 states per eV and atom at the Fermi level.", "The resistivity times λ is 30.0 × 10⁻¹⁶ Ω m² along a, 30.7 along c and 87.0 along b, with a harmonic mean of 38.8."]}, "run_times": {"this_property": ["r²SCAN+rVV10 single point with band energies, 7 runs (16 atoms, 120 k-points): from 27 s (bands at 45 k-points) to 3.2 min (bands at 320 k-points) on 16 vCPUs, summing to 8.6 min.", "BoltzTraP2, band interpolation and Boltzmann transport, 4 runs (16 atoms, 7 bands): from 2 s (45 irreducible k-points) to 4 s (561 irreducible k-points) on 4 vCPUs (AMD EPYC), summing to 11 s.", "Together these used 2.3 vCPU-hours."]}}